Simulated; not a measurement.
{"formula": "CaBr2", "space_group": "Pnnm", "property": "relaxed structure and ground state", "method": {"name": "revPBE+D3", "program": "dft", "in_general": "The crystal is relaxed with density functional theory in a plane-wave PAW code, using revPBE+D3, with spin. That is revPBE, a GGA functional, with the D3(BJ) correction for dispersion forces. DFT starts from a learned potential's guess (PET-MAD or PET-OMat) where that lies near the starting structure, and from the starting structure too where the guess goes far. A few collinear magnetic orders are tried wherever a moment survives, and the relaxation keeps the starting symmetry unless such an order lowers it. All this is at 0 K, for perfectly ordered crystals, without zero-point energy, spin–orbit coupling or a Hubbard U."}, "structure": {"cell": {"a": 6.447, "b": 6.888, "c": 4.295}, "sites": [["Ca", "2a", 0, 0, 0], ["Br", "4g", 0.2492, 0.349, 0]], "relaxed_in": "revPBE+D3", "starting_structure": "a measured one from the Crystallography Open Database", "before_relaxation": {"space_group": "Pnnm", "cell": {"a": 6.584, "b": 6.871, "c": 4.342}, "sites": [["Ca", "2a", 0, 0, 0], ["Br", "4g", 0.275, 0.325, 0]]}}, "values": {"volume_Å3_per_atom": 31.79, "density_g_per_cm3": 3.48, "formation_energy_eV_per_atom": -2.086, "band_gap_eV": 4.63, "least_direct_gap_eV": 4.63, "magnetic_order": "none"}, "measured": ["Measured at an unlisted temperature: a = 6.584 Å, b = 6.871 Å and c = 4.342 Å (Brackett et al., Journal of Inorganic and Nuclear Chemistry 25, 1295, 1963; COD 4031227). The relaxed volume is 2.9% smaller. In the measured cell, the relaxed fractional coordinates put every atom within 0.24 Å of its measured place."], "notes_on_the_results": {"notes": ["Relaxed CaBr₂: space group Pnnm, 6 atoms in the primitive cell, 31.79 Å³ per atom, 3.48 g/cm³", "Neighbours: Ca has 6 Br (4 at 2.88 and 2 at 2.89 Å) [CaBr₆ octahedron, angles 84 to 96°]. Br has 3 Ca (2 at 2.88 and 1 at 2.89 Å).", "Formation energy: −2.086 eV per atom, from fcc Ca (space group Fm-3m) and solid Br₂ (space group Cmce).", "Magnetism: no moments survive from a start with parallel spins.", "Band gap (revPBE+D3): 4.63 eV, direct, at Γ."]}, "run_times": {"this_calculation": ["revPBE+D3 single point, 2 runs (6 atoms): 7 s (48 k-points, spin-polarised) and 10 s (192 k-points) on 4 vCPUs (Intel Xeon).", "revPBE+D3 relaxation (6 atoms, 48 k-points, 5 steps): 9 s on 4 vCPUs (Intel Xeon).", "revPBE+D3 single point with band energies, 2 runs (6 atoms, 48 k-points): 5 s (bands at 4 k-points) and 10 s (bands at 87 k-points) on 4 vCPUs (Intel Xeon).", "s-dftd3, D3 dispersion energies at several volumes (6 atoms): 1 s on 4 vCPUs (AMD EPYC).", "Together these used 2.8 vCPU-minutes."]}}